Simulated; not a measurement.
{"property": "adsorption energy", "adsorbate": "Hhfac", "adsorbate_name": "hexafluoroacetylacetone (enol)", "adsorbate_formula": "C5H2F6O2", "surface": "α-cristobalite SiO₂(101) with 4.9 single silanols per nm²", "series": ["Adsorption of the β-diketones on α-cristobalite SiO₂(101) with 4.9 single silanols per nm², changing the end groups", "Adsorption of Hhfac on hydroxylated crystalline oxides, changing the oxide", "Adsorption of Hhfac on hydroxylated SiO₂, changing its form and face", "Adsorption of Hhfac on the metals, nitrides and oxides that meet in selective deposition, changing the surface", "Adsorption of Hhfac on α-cristobalite SiO₂(101), changing how the surface is ended"], "definition": "The energy of the slab with one adsorbate, less those of the relaxed clean slab and the free adsorbate, so that a negative one means binding. It has no zero-point, thermal or spin–orbit term.", "method": "Plane-wave PAW DFT, with a dipole correction and Gaussian smearing of 0.01 eV, extrapolated to none. r²SCAN+rVV10 relaxed the slabs at a cutoff of 570 eV with the Γ point. rev-vdW-DF2, RPBE-D3, HSE06-D3 and ωB97M-V are self-consistent single points on those structures, at 510 eV (570 for ωB97M-V). D3 is the dftd3 library's, with zero damping for RPBE and Becke–Johnson damping for HSE06. The free adsorbate is in a box, at Γ, relaxed from a conformer that the learned potential OrbMol chose. The DFT code's cutoffs are the middle of a smooth edge, and its single points have its search for lower electronic states. The slab's runs have no spin, and that with the adsorbate was tested for a magnetic state.", "slab": "The slab was cut from the bulk crystal, with two sheets of tetrahedra. Its lowest layers are held at the bulk's places, and their cut bonds are capped with H. Its top was annealed with the learned potential PET-MAD-S 1.6, and r²SCAN+rVV10 then chose among several forms. Its cell has 64 O, 32 Si and 16 H, and one adsorbate on one side, which is 0.61 per nm².", "search": "The learned potential PET-MAD with D3 and another learned potential proposed poses from 240 starts and 48 further moves. DFT took a few steps in 10 trials, and went on to relax 4. The search was for the whole molecule, and didn't look for its reactions, whose products may lie much lower. Starts were put in contact, so a barrier may lie between the gas and a structure here.", "known_errors": "Against 14 measured energies of small molecules on hydroxylated silica, r²SCAN+rVV10 failed our check. It missed them by 0.51 eV on average (95% of their mean), mostly binding too strongly, and changes between like cases by 0.30 eV (326%). The other methods' errors in the energies were 83% in rev-vdW-DF2, 78% in RPBE-D3, 101% in HSE06-D3 and 93% in ωB97M-V. All but one of those cases set a powder against the best site of a small patch of glass, which has deep hollows and strained Si. They leave out additions across a Si–O bond, by a rule made after the first results. On quartz, the one crystal, r²SCAN+rVV10's error was 5%. None of those adsorbates had F. In 76 adsorptions of molecules on silicon and, less often, its oxide and nitride, mostly weak ones, the mean differences from our values corrected to CCSD(T) were 8% (0.05 eV) for r²SCAN+rVV10, 10% for rev-vdW-DF2, 12% for ωB97M-V, 15% for RPBE-D3 and 17% for HSE06-D3. In 70 random cases, two searches that were at least as thorough as this one differed by over 0.05 eV in five (by up to 1.2 eV, or about 50%), and in a sixth only one of them found a minimum with the molecule whole. So a lower structure is missed in a few per cent or more. In 25 cases, 1.3 to 2 times the area moved the energy by 0.02 eV on average (1%), and 0.19 at most. In 27 cases on nine crystalline faces, a slab half as thick again moved it by 0.01 eV on average (1%) and 0.08 at most, but on rutile TiO₂(110) the thickness moved it by up to 0.3 eV (12%).", "adsorption_energy_eV": {"r²SCAN+rVV10": -0.74, "rev-vdW-DF2": -0.58, "RPBE-D3": -0.47, "HSE06-D3": -0.64, "ωB97M-V": -0.74}, "agreement": "The 5 functionals agree on the sign. They span 0.27 eV, or 36% of r²SCAN+rVV10's value.", "log10_of_the_desorption_rate_per_s": {"about": "Only an estimate, which takes the binding energy for the barrier. Its prefactor of 1e16 per second is assumed, and could be off by two or three powers of ten. Each 0.1 eV of error in the energy is about another, and r²SCAN+rVV10 mostly binds too strongly, so the true rate is probably higher, and may lie outside the range. A reaction may come first.", "150 °C": {"r²SCAN+rVV10": 7, "range_over_the_functionals": [7, 10]}, "300 °C": {"r²SCAN+rVV10": 9, "range_over_the_functionals": [9, 12]}}, "in_r²SCAN+rVV10": {"geometry": {"about": "A bond here is a distance within 0.4 Å of the sum of two covalent radii, or 0.3 Å with H.", "binding": "No atom of it is within bonding distance of the surface. It accepts 3 hydrogen bonds.", "hydrogen_bonds_ang": [{"surface O–H···O": 2.0}, {"surface O–H···O": 2.09}, {"surface O–H···F": 2.14}], "height_of_its_lowest_O_over_the_outermost_O_ang": 0.95, "largest_move_in_the_slab_but_for_H_ang": {"O": 0.32}, "shortest_distance_to_its_periodic_images_ang": 8.01}, "parts_of_the_energy_eV": {"straining_the_slab": 0.14, "straining_the_adsorbate": 0.02, "joining_the_two_in_those_shapes": -0.9}, "rVV10's_term_within_the_whole_eV": -0.36, "bader_charges_e": {"net_on_the_adsorbate's_atoms": -0.01, "at_its_closest_bonds_before_and_after": {"adsorbate O (which had bonds to 1 C)": [-1.15, -1.18], "adsorbate O (which had bonds to 1 C and 1 H)": [-1.16, -1.19], "surface H (which had bonds to 1 O)": [0.62, 0.64], "adsorbate F (which had bonds to 1 C)": [-0.67, -0.67]}}, "dipole_of_the_free_adsorbate_debye": 0.79, "shift_of_the_vacuum_level_on_adsorption_eV": -0.38, "other_relaxed_structures": [{"binding": "No atom of it is within bonding distance of the surface. It accepts 2 hydrogen bonds.", "energy_from_the_same_zero_eV": -0.74}], "structure": {"about": "In Å, from the slab's nearest atom, with z along the outward normal.", "cell_ang": [[12.857, 0.0, 0.0], [-2.052, 12.692, 0.0], [0.0, 0.0, 29.0]], "adsorbate": ["O 1.81 -0.31 0.77", "C 2.54 -0.95 1.55", "C 3.87 -0.58 1.88", "C 4.38 0.54 1.32", "O 3.74 1.31 0.47", "C 5.78 1.05 1.61", "F 6.36 0.36 2.59", "F 5.73 2.34 1.97", "F 6.55 0.97 0.52", "C 1.94 -2.16 2.29", "F 1.56 -1.75 3.52", "F 0.87 -2.64 1.67", "F 2.83 -3.14 2.44", "H 4.46 -1.18 2.55", "H 2.83 0.89 0.33"], "nearest_atoms_of_the_slab": ["H 0.00 0.00 0.00", "H 4.67 3.07 -0.19", "H 0.49 -2.97 -0.41", "H 8.55 2.68 -0.40", "O 3.16 -2.77 -0.49", "O -0.36 -3.02 -0.85", "O -0.67 0.52 -0.46", "O 9.00 0.19 -0.84", "O 5.06 3.52 -0.94", "H 3.40 -3.71 -0.43", "O 5.81 1.34 -2.35", "O 0.99 2.13 -1.83", "O 2.10 -1.20 -2.28", "O 3.46 2.26 -2.71", "Si 4.97 2.71 -2.36", "O 4.69 -1.03 -1.84", "O 8.72 3.62 -0.44", "H 9.91 0.19 -0.50", "O 7.21 -0.82 -2.54", "Si 5.73 -0.22 -2.78", "Si 3.43 -2.05 -1.94", "Si -0.31 1.16 -1.90", "Si 1.99 2.92 -2.84", "Si 8.77 -0.48 -2.31"]}}, "orbital_levels_from_the_vacuum_eV": {"about": "A thin slab's edges differ from a thick crystal's, and may be those of either face. An empty level within 1.2 eV of the vacuum is left out.", "r²SCAN+rVV10": {"clean_slab_over_the_whole_zone": {"highest_filled": -8.31, "lowest_empty": -1.59}, "free_adsorbate": {"highest_filled": -7.6, "lowest_empty": -3.84}, "with_the_adsorbate_on_the_mesh": {"highest_filled": -7.81, "lowest_empty": -4.14, "shares_of_those_on_the_adsorbate": [0.01, 0.98]}}, "HSE06": {"clean_slab_over_the_whole_zone": {"highest_filled": -9.17, "lowest_empty": -1.4}, "free_adsorbate": {"highest_filled": -8.16, "lowest_empty": -3.49}, "with_the_adsorbate_on_the_mesh": {"highest_filled": -8.44, "lowest_empty": -3.76, "shares_of_those_on_the_adsorbate": [0.96, 0.98]}}}, "runs_below": "They are those on the slab with its adsorbate, and any that ran out of memory. The references' had like inputs, and are left out with their warnings. The first steps were stopped after six on purpose, which the DFT code can call a failure.", "run_times": ["relaxations with a learned potential, and not DFT (127 atoms): 51 s on one shared H100.", "search for poses with the learned potential PET-MAD-S 1.6.0 and D3 (127 atoms): 1,903 s on 16 vCPUs (AMD EPYC).", "r²SCAN+rVV10 first steps from several poses in the DFT code, 3 runs (127 atoms): 144 to 342 s each on 8 vCPUs (AMD EPYC).", "r²SCAN+rVV10 relaxation, 4 runs (127 atoms): 62 to 350 s each on 8 vCPUs (AMD EPYC).", "r²SCAN+rVV10 single point, 3 runs (127 atoms): 90 to 249 s each on 8 vCPUs (AMD EPYC).", "rev-vdW-DF2 and RPBE single points (127 atoms): 29 s on 8 vCPUs (AMD EPYC).", "HSE06 single point (127 atoms): 14 s on one H100.", "ωB97M-V single point (127 atoms): 27 s on one H200."]}